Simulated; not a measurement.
{"formula": "C12H12BiBr3N2", "space_group": "P-1", "property": "Bader charges", "method": {"name": "r²SCAN+rVV10, with Bader's analysis of the density", "program": "our DFT code", "known_error": "In our tests on over 100 crystals, our DFT code's and VASP's mean charges of an element differed by 0.01 e in the median, and by about 0.3 e at most, in perchlorates, where our DFT code's match a calculation with all the electrons."}, "notes": ["Sites are numbered by element in the order of the structure's list, and are given only where an element's atoms differ by 0.05 e or more.", "A Bader charge is not an oxidation state: in a salt it's usually smaller, and in an alloy it also counts how the atoms share the space.", "Our own script averages the atoms' charges, and gives any maximum of the density on a bond between two like atoms of a non-metal or metalloid to those atoms.", "The values leave out spin–orbit coupling.", "The remaining notes are on the crystal's structure and ground state.", "Without spin–orbit coupling, the gap in r²SCAN+rVV10 of a compound of Pb, Bi or Po can be far wider than the real one, as it is in PbTe and Bi₂Te₃.", "With spin–orbit coupling a gap in r²SCAN+rVV10 is usually too narrow, so it needn't be nearer the real one than the gap without."], "structure": {"cell": {"a": 8.874, "b": 9.494, "c": 10.401, "alpha": 69.46, "beta": 69.43, "gamma": 78.55}, "sites": [["N", "2i", 0.1137, 0.1395, 0.2051], ["N", "2i", 0.2567, 0.2337, 0.7401], ["H", "2i", 0.0208, 0.6746, 0.888], ["H", "2i", 0.1097, 0.4191, 0.6636], ["H", "2i", 0.1582, 0.5108, 0.0894], ["H", "2i", 0.2568, 0.9672, 0.3038], ["H", "2i", 0.2866, 0.5034, 0.367], ["H", "2i", 0.2942, 0.6061, 0.6233], ["H", "2i", 0.3835, 0.7652, 0.2214], ["H", "2i", 0.4135, 0.5539, 0.1022], ["H", "2i", 0.4173, 0.062, 0.8149], ["H", "2i", 0.4318, 0.348, 0.3986], ["H", "2i", 0.4485, 0.1361, 0.2862], ["H", "2i", 0.4425, 0.6021, 0.8661], ["C", "2i", 0.0857, 0.2886, 0.1478], ["C", "2i", 0.1857, 0.3907, 0.1353], ["C", "2i", 0.2226, 0.3828, 0.6891], ["C", "2i", 0.242, 0.088, 0.2531], ["C", "2i", 0.3208, 0.338, 0.1837], ["C", "2i", 0.3267, 0.4864, 0.6659], ["C", "2i", 0.3476, 0.1828, 0.2437], ["C", "2i", 0.3956, 0.1834, 0.7718], ["C", "2i", 0.4106, 0.4585, 0.3237], ["C", "2i", 0.4325, 0.4421, 0.1757], ["C", "2i", 0.4731, 0.4354, 0.6957], ["C", "2i", 0.5055, 0.2798, 0.7516], ["Bi", "2i", 0.0721, 0.046, 0.7658], ["Br", "2i", 0.029, 0.7432, 0.4505], ["Br", "2i", 0.1912, 0.83, 0.0123], ["Br", "2i", 0.3086, 0.9058, 0.5939]], "relaxed_in": "r²SCAN+rVV10", "starting_structure": "a measured one from the Crystallography Open Database"}, "values": {"mean_charges_e": {"N": -1.37, "H": 0.07, "C": 0.17, "Bi": 1.6, "Br": -0.59}, "charges_of_unlike_sites_e": {"H1": 0.08, "H2": 0.1, "H3": 0.08, "H4": 0.09, "H5": 0.05, "H6": 0.1, "H7": 0.08, "H8": 0.03, "H9": 0.09, "H10": 0.04, "H11": 0.1, "H12": 0.03, "C1": 0.52, "C2": -0.02, "C3": 0.51, "C4": 0.52, "C5": 0.0, "C6": -0.03, "C7": -0.02, "C8": 0.52, "C9": 0.02, "C10": 0.02, "C11": -0.01, "C12": -0.02, "Br1": -0.56, "Br2": -0.64, "Br3": -0.56}, "mean_basin_volumes_Å3": {"N": 15.2, "H": 6.4, "C": 10.6, "Bi": 21.6, "Br": 40.2}}, "ground_state": {"method": "r²SCAN+rVV10", "program": "our DFT code", "energy_above_hull_meV_per_atom": 172, "magnetic_order": "none"}, "run_times": {"this_property": ["Our DFT code, r²SCAN+rVV10 single point with Bader charges (60 atoms, 60 k-points): 42 s on 16 vCPUs (AMD EPYC)."]}}